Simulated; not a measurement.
{"step": "AlH3(N(CH3)3)* → AlH3* + N(CH3)3*", "face": "Cu(111)", "about": "Part of a network of reactions for the thermal atomic layer deposition of Cu on itself. The slab was cut from the crystal at rev-vdW-DF2's lattice (a = 3.608 Å), and is 6.2 Å thick, with its lowest 50% of atoms held. In rev-vdW-DF2's tests of this slab with Cl, CO and an adatom, a finer k-mesh than the energies' moved an energy of adsorption by up to 0.02 eV (1.4%), a wider cell (where the site was the same) by 0.03 eV (2.2%), and more held layers by 0.04 eV (3.0%), where the percentages are of those energies' mean size.", "method": "Plane-wave PAW DFT in our DFT code. rev-vdW-DF2 made the structures and vibrations, from starts that learned potentials proposed, and r²SCAN+rVV10, optB88-vdW and RPBE are single points on those structures. optB88-vdW is close kin to rev-vdW-DF2, so their agreement shows little, and RPBE has no dispersion, so it binds large fragments too weakly. A star marks what is adsorbed. Each fragment is alone in its cell on a clean face, where a film that grows is crowded and rough. Energies are electronic, with no zero-point energy unless they say so. The slab is Cu64, with its lowest 32 atoms held, in a cell of 0.90 nm² by 25 Å, with a dipole correction. Its k-mesh is 2×2 shifted for structures and 4×4 shifted for energies, which are extrapolated from a Gaussian smearing of 0.2 eV. Each energy had a search for lower electronic states. rev-vdW-DF2's also tested for a magnet, and the other methods have spin only where it found one. Wavenumbers are with the slab held still, so by the reduced mass the stretch of a bond to one of its atoms is too low, by up to about half where that atom is much the lighter. Reactants and products are each at their lowest found, and apart, from runs that aren't among those timed here. For a metal complex that any cycle doses, a whole silane, H2, O2, O3 and N2O, that is only among the forms in which it lands from the gas. Free molecules and solids were relaxed in rev-vdW-DF2 too, in cells and meshes of their own, and each method has one cutoff for them and the slab. Atoms count as bonded within 1.22 times the sum of their covalent radii plus 0.1 Å, and hollows of different stacking aren't told apart.", "search": "The learned potential PET-MAD began 18 scans and 40 guesses with the bonds half made, and refined the lowest, which it also tried at 24 other places. Another learned potential climbed from 32 copies of the lowest tops. DFT tried 4 of the lowest paths, and a lower one may exist. Moves between sites and conformers are taken to be faster than the step. One calculator jumped between all these structures, which is the likely cause of any warning on its trajectory's energy.", "known_errors": ["Against 15 barriers of small molecules on Ru, Rh, Ir and NiAl, derived from measurements (three are those of functionals that match molecular beams, one of them RPBE), the mean absolute error was 0.41 eV (46% of the mean size) in rev-vdW-DF2, 0.50 (55%) in r²SCAN+rVV10, 0.35 (39%) in optB88-vdW and 0.16 (18%) in RPBE. On average rev-vdW-DF2 put the 7 from the gas 0.56 eV (77%) too low, the 5 splittings on the surface 0.29 eV (31%) too low and the 3 recombinations 0.28 eV (22%) too high. In rev-vdW-DF2, 29 differences between them of over 0.2 eV (0.87 on average) were 58% off, and 86% had the right sign. So rev-vdW-DF2 missed our pass mark (0.2 eV and 25%, with differences under 50% off and 85% right in sign). RPBE met it. Trends between faces are barely tested. No measured case had a halogen, a precursor or a large ligand, or was on Mo or a silicide.", "In all 26 whole reactions that were checked against tabulated enthalpies (of metal halides, carbonyls and RuO₄), all four methods put the way from the gaseous precursor to the film too far uphill, by a mean 1.6 to 1.9 eV a molecule (47% to 57% of the mean size). Their spread doesn't show this error, and how it's shared among the steps is unknown.", "A random 162 steps were searched again on PET-MAD alone, about three times as hard and from another seed. In rev-vdW-DF2 its top was over 0.1 eV lower (about 14% of a typical barrier) in 24, and that much higher in 11. Only 10 of the lower ones were converged saddles that lead to the products, and those were at most 0.5 eV lower.", "As a test of the program alone, VASP made r²SCAN+rVV10 single points on the same structures for 1099 steps of smaller fragments without spin. Its barriers differed from our DFT code's by a mean 0.004 eV (0.6% of their mean size), and by at most 0.03."], "outcome": "The top is a saddle that was converged on DFT's forces, with a negative curvature along its mode. DFT relaxations from its two sides gave the structures before and after it. Those could stop at 0.05 eV/Å, so either may be a shelf and no true minimum.", "top_above_the_reactants_eV": {"rev-vdW-DF2": 0.74, "r²SCAN+rVV10": 0.79, "optB88-vdW": 0.73, "RPBE": 0.62, "range": "0.17 eV, 24% of their mean size (0.06 eV without RPBE)"}, "top_above_the_free_molecule_eV": {"rev-vdW-DF2": -0.81, "r²SCAN+rVV10": -1.21, "optB88-vdW": -0.79, "RPBE": 0.08, "range": "1.29 eV, 179% of their mean size (0.42 eV without RPBE)", "signs": "differ, but only by RPBE's"}, "reaction_energy_eV": {"rev-vdW-DF2": 0.35, "r²SCAN+rVV10": 0.26, "optB88-vdW": 0.35, "RPBE": 0.61, "range": "0.35 eV, 89% of their mean size (0.09 eV without RPBE)", "signs": "agree"}, "rates": {"about": "By transition-state theory, at kT/h over the highest in free energy of the top and the two sides, with no tunnelling, diffusion or count of equivalent paths. Where two fragments meet, a constant is per site, and is to be multiplied by both coverages. The adsorbate's atoms vibrate harmonically on a rigid slab, with imaginary modes and those under 50 cm⁻¹ raised to that, which understates the entropy of what is loosely bound.", "°C": [200, 300, 400], "forward": {"rev-vdW-DF2_zero_point_change_to_the_top_eV": -0.08, "rev-vdW-DF2_prefactor_over_the_top_at_300_°C_per_s": "1.6e+13", "log10_rate_constant_per_s": {"rev-vdW-DF2": [6.1, 7.4, 8.3], "r²SCAN+rVV10": [5.6, 7.0, 8.0], "optB88-vdW": [6.3, 7.5, 8.4], "RPBE": [7.0, 8.1, 9.0], "range": [1.4, 1.1, 1.0], "range_without_RPBE": [0.7, 0.5, 0.4]}}, "backward": {"rev-vdW-DF2_zero_point_change_to_the_top_eV": -0.03, "rev-vdW-DF2_prefactor_over_the_top_at_300_°C_per_s": "1.7e+13", "log10_rate_constant_per_s": {"rev-vdW-DF2": [9.3, 10.1, 10.6], "r²SCAN+rVV10": [7.9, 8.9, 9.6], "optB88-vdW": [9.5, 10.2, 10.7], "RPBE": [13.0, 13.1, 13.1], "range": [5.1, 4.2, 3.5], "range_without_RPBE": [1.6, 1.3, 1.1]}}, "from_the_gas": {"about": "Of an ideal gas that is trapped at every collision, and then either leaves or takes this step, on 15 sites a nm².", "collisions_per_site_and_s_at_10_Pa": [8600.0, 7800.0, 7200.0], "log10_chance_per_collision": {"rev-vdW-DF2": [0.0, 0.0, 0.0], "r²SCAN+rVV10": [0.0, 0.0, 0.0], "optB88-vdW": [0.0, 0.0, 0.0], "RPBE": [-4.8, -4.5, -4.2], "range": [4.8, 4.5, 4.2], "range_without_RPBE": [0.0, 0.0, 0.0]}}}, "in_rev-vdW-DF2": {"apart": {"AlH3(N(CH3)3)*": "Al to 3 Cu; H to 1 Cu (×2)", "AlH3*": "Al to 3 Cu; H to 1 Cu (×2)", "N(CH3)3*": "N to 1 Cu"}, "along_the_path": {"before": {"eV_against_the_top_on_the_structures_mesh": -0.74, "parting_Al1–N6_Å": 2.09, "bonded": "Al to 3 Cu; H to 1 Cu (×2)"}, "top": {"eV_against_the_top_on_the_structures_mesh": 0.0, "parting_Al1–N6_Å": 3.51, "bonded": "Al to 3 Cu; H to 1 Cu (×2)"}, "after": {"eV_against_the_top_on_the_structures_mesh": -0.12, "parting_Al1–N6_Å": 4.14, "bonded": "Al to 3 Cu; H to 1 Cu (×2)"}}, "at_the_top": {"bonds_to_the_slab_Å": {"Al1–Cu(s)": [2.45, 2.45, 2.5], "H15–Cu(s)": [1.62], "H17–Cu(s)": [1.62]}, "own_bonds_Å": {"C2–N6": 1.46, "N6–C7": 1.46, "N6–C11": 1.46, "Al1–H15": 1.77, "Al1–H16": 1.59, "Al1–H17": 1.77}, "bader_charge_e": 0.29, "bader_charges_e": {"Al1": 2.04, "C2": 0.33, "N6": -0.96, "C7": 0.33, "C11": 0.33}, "work_function_eV": {"clean": 5.02, "with_it": 4.51}, "d_band_centre_of_the_bonded_atoms_when_clean_eV": -2.44, "largest_move_of_a_slab_atom_Å": 0.1, "wavenumbers_cm-1": "56i 32 39 63 88 97 127 151 262 265 278 290 302 377 408 412 418 423 497 817 1022 1023 1032 1076 1084 1098 1108 1164 1250 1253 1373 1380 1389 1391 1411 1424 1427 1428 1443 1450 1457 1877 2809 2823 2834 2921 2961 2966 2967 3008 3015", "structure_Å": "Al1 0.00 0.00 1.96; C2 -3.15 0.23 4.06; H3 -3.82 -0.32 3.38; H4 -2.25 -0.38 4.24; H5 -3.68 0.36 5.04; N6 -2.79 1.51 3.46; C7 -3.98 2.32 3.24; H8 -4.50 2.56 4.19; H9 -3.70 3.26 2.74; H10 -4.68 1.78 2.59; C11 -1.83 2.24 4.29; H12 -2.27 2.52 5.28; H13 -1.52 3.16 3.78; H14 -0.94 1.62 4.48; H15 -1.56 -0.77 1.65; H16 0.46 -0.28 3.45; H17 -0.13 1.74 1.66; Cu(s) -1.31 -0.80 0.05; Cu(s) 1.32 -0.76 -0.02; Cu(s) 0.03 1.54 0.06"}}, "doubts": ["Some of these results are doubtful; see the notes after them."], "notes_on_the_results": {"doubts": ["On PET-MAD the molecule broke as it landed in 18 of 112 tries, so it probably also has a faster way to split than this one."]}, "run_times": ["a search for a fragment's poses with the learned potential PET-MAD (81 atoms): 1,496 s on 16 vCPUs (Intel Xeon).", "a search for a step's saddles with the learned potential PET-MAD (81 atoms): 893 s on 16 vCPUs (AMD EPYC).", "rev-vdW-DF2 search for a saddle and its ends in our DFT code, with the learned potential PET-MAD choosing the steps, 2 runs (81 atoms): 424 to 1,566 s each on 16 vCPUs (AMD EPYC, Intel Xeon).", "rev-vdW-DF2 relaxation of a slab in our DFT code (64 atoms): 33 s on 16 vCPUs (AMD EPYC).", "rev-vdW-DF2 single point on a slab in our DFT code, with a search for lower electronic states, 3 runs (64 to 81 atoms): 22 to 346 s each on 16 vCPUs (AMD EPYC).", "r²SCAN+rVV10 single point on a slab in our DFT code, with a search for lower electronic states, 2 runs (64 to 81 atoms): 210 to 311 s each on 16 vCPUs (AMD EPYC).", "optB88-vdW single point on a slab in our DFT code, with a search for lower electronic states, 2 runs (64 to 81 atoms): 73 to 77 s each on 16 vCPUs (AMD EPYC, Intel Xeon).", "RPBE single point on a slab in our DFT code, with a search for lower electronic states, 2 runs (64 to 81 atoms): 50 to 69 s each on 16 vCPUs (AMD EPYC).", "searches for saddles and their ends with a learned potential, and not DFT (81 atoms): 26 s on one shared H100.", "rev-vdW-DF2 force constants of an adsorbate by finite differences in our DFT code, 3 runs (81 atoms): 544 to 1,600 s each on 16 vCPUs (AMD EPYC, Intel Xeon)."]}